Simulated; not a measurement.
{"formula": "KCu2NbS4", "space_group": "Ama2", "property": "Seebeck coefficient against doping and temperature", "of": {"carriers": "holes"}, "method": {"name": "Boltzmann equation at a constant relaxation time, on HSE06's bands with spin–orbit coupling, as our own script fitted them to its levels and r²SCAN's", "program": "The DFT code and BoltzTraP2 26.3.1", "known_error": "In our only tests with gaps over 1 eV in r²SCAN, on three oxides and TiCoSb, whose gaps reach 2.2 eV, it fell short of all 14 measured coefficients, typically by a third. Our checks add no k-points between the lines that a note describes, so a value can occasionally be off by several times what they show, above all where many bands cross near an edge, as in a supercell."}, "notes": ["Each mass is that of one parabolic band with as many holes and the same conductivity or Seebeck coefficient.", "The values without an axis are for grains of all orientations side by side.", "While one sign of carrier conducts, the coefficient depends on how the relaxation time changes with energy, and not on its length. The second set of values has scattering in proportion to the density of states, which in doped crystals missed measurements by more, nearly always falling short, and sometimes had the wrong sign.", "Doping only moves the Fermi level in the static crystal's bands, which is crude at 10²¹ per cm³. Phonon drag and polarons are left out, and whether the crystal can be so doped or so heated isn't calculated.", "The remaining notes are on the crystal's structure and ground state.", "r²SCAN puts Cu's and Ag's filled d levels too high, so such a compound's gap is typically 0.6 to 1.1 eV too narrow, and can close."], "caution": "Some of these results are doubtful; see the notes after them.", "structure": {"cell": {"a": 7.448, "b": 18.413, "c": 5.502}, "sites": [["K", "4b", 0.25, 0.1787, 0], ["Cu", "4a", 0, 0, 0.272], ["Cu", "4b", 0.25, 0.3957, 0.2525], ["Nb", "4b", 0.25, 0.3887, 0.7524], ["S", "4b", 0.25, 0.2917, 0.4938], ["S", "4b", 0.25, 0.494, 0.5174], ["S", "8c", -0.0007, 0.1053, 0.4992]], "relaxed_in": "r²SCAN", "starting_structure": "a calculated one from the Materials Project"}, "values": {"net_doping_per_cm3": [1e+18, 1e+19, 1e+20, 1e+21], "seebeck_coefficient_microvolt_per_K": {"300 K": [621, 424, 236, 90], "600 K": [724, 526, 330, 150], "900 K": [769, 571, 373, 181]}, "seebeck_coefficient_with_scattering_by_density_of_states_microvolt_per_K": {"300 K": [530, 334, 154, 44], "600 K": [652, 455, 262, 109], "900 K": [721, 523, 328, 153]}, "seebeck_coefficient_by_axis_microvolt_per_K": {"a": {"300 K": [629, 432, 245, 86], "600 K": [718, 520, 323, 134], "900 K": [755, 557, 358, 162]}, "b": {"300 K": [580, 382, 189, 28], "600 K": [657, 458, 261, 74], "900 K": [700, 502, 304, 110]}, "c": {"300 K": [625, 427, 237, 129], "600 K": [766, 568, 374, 203], "900 K": [816, 617, 420, 225]}}, "conductivity_over_relaxation_time_1e18_per_ohm_m_s": {"300 K": [0.02, 0.2, 1.9, 14], "600 K": [0.015, 0.15, 1.5, 13], "900 K": [0.012, 0.12, 1.2, 11]}, "conductivity_over_relaxation_time_by_axis_1e18_per_ohm_m_s": {"a": {"300 K": [0.039, 0.39, 3.8, 31], "600 K": [0.03, 0.3, 2.9, 25], "900 K": [0.024, 0.24, 2.3, 20]}, "b": {"300 K": [0.009, 0.089, 0.8, 3.2], "600 K": [0.0043, 0.043, 0.4, 2.3], "900 K": [0.0026, 0.026, 0.25, 1.7]}, "c": {"300 K": [0.012, 0.12, 1.2, 8.5], "600 K": [0.011, 0.11, 1.1, 11], "900 K": [0.011, 0.11, 1.1, 11]}}, "fermi_level_below_the_valence_band_top_eV": {"300 K": [-0.11, -0.05, 0.01, 0.11], "600 K": [-0.3, -0.18, -0.06, 0.08], "900 K": [-0.51, -0.34, -0.16, 0.05]}, "conductivity_mass_in_electron_masses": {"300 K": [1.4, 1.4, 1.5, 2.0], "600 K": [1.9, 1.9, 1.9, 2.2], "900 K": [2.3, 2.3, 2.3, 2.5]}, "seebeck_mass_in_electron_masses": {"300 K": [2.7, 2.7, 2.8, 3.2], "600 K": [3.0, 3.0, 3.0, 3.0], "900 K": [2.8, 2.8, 2.8, 2.7]}, "highest_power_factor_over_relaxation_time_1e10_W_per_m_K2_s": {"300 K": 13, "600 K": 28, "900 K": 36}, "doping_at_that_power_factor_per_cm3": {"300 K": 4e+20, "600 K": 8e+20, "900 K": 1e+21}, "seebeck_coefficient_at_that_power_factor_microvolt_per_K": {"300 K": 140, "600 K": 164, "900 K": 181}, "gap_of_these_bands_eV": 2.72}, "ground_state": {"method": "r²SCAN", "program": "dft", "energy_above_hull_meV_per_atom": 0, "magnetic_order": "none"}, "notes_on_the_results": {"notes": ["The bands are r²SCAN's, corrected by a fit to HSE06's own levels at 36 k-points. Near the edges the fit misses a point that is left out of it by about 4 meV, on average.", "The bands have a gap of 2.72 eV, against a gap of 1.94 eV in r²SCAN with spin–orbit coupling.", "Within 0.3 eV of their top, the valence bands have maxima at the zone-boundary point k = (0, 1, 0) (one valley), at the zone-boundary point k = (0, 0.5, 0.5) (2 valleys, 0.02 eV lower), at a point near k = (0, 0, 0.47) (2 valleys, 0.11 eV lower) and at the zone-boundary point k = (0, 0.5, 0.5) (one valley, 0.18 eV lower). Here k is in the reciprocal axes of the conventional cell. Valleys with a barrier of under 15 meV between them count as one. Where two bands cross, the interpolation can make the crossing look like a valley.", "The sums count the calculated bands' states within 1.2 eV of the band edges, with BoltzTraP2's limit on the Fermi function's argument (fd._FD_XMAX) set to 60. For the second set, our script finds the mean squared velocity at each energy in bins of 0.005 meV, on up to eight randomly shifted k-meshes.", "BoltzTraP2 interpolated the bands from 204 k-points that symmetry leaves distinct, and misses further points near the edges by about 2 meV. The crystal's lattice planes lie up to 9.2 Å apart, so each k-point near a band edge was put on a line of 12 across the zone, at right angles to those planes. As a check, the sums were repeated with lines of half as many, and with a Fourier series that is smoother from one line to the next, each time with other random shifts. That changes the given tables of Seebeck coefficients and conductivities by 5% or less, with a coefficient's size taken as at least 86 μV/K and at most 500.", "The highest power factor is sought among the dopings of 10¹⁷ to 10²¹ per cm³ that give the coefficient the carriers' own sign, and leave the Fermi level within 0.5 eV of the gap. At 900 K it is still rising at one of those limits."]}, "run_times": {"this_property": ["r²SCAN+SOC single point with band energies, 5 runs (16 atoms, 24 k-points): from 15 s (bands at 6 k-points) to 61 s (bands at 47 k-points) on 16 vCPUs, summing to 2.8 min.", "Gaussian-process model of a hybrid's correction to the bands, 3 runs: 1 to 2 s each on 4 vCPUs (AMD EPYC), summing to 5 s.", "HSE06+SOC single point with band energies, 4 runs (16 atoms, 15 k-points, light settings): from 64 s (bands at 6 k-points) to 2.6 min (bands at 9 k-points) on 32 vCPUs, summing to 6.8 min.", "r²SCAN+SOC single point with band energies, 2 runs (16 atoms, 24 k-points, bands at 61 k-points): 48 to 74 s each on 16 vCPUs (Intel Xeon).", "BoltzTraP2, band interpolation and Boltzmann transport, 3 runs (16 atoms, 36 bands): from 34 s (108 irreducible k-points) to 49 s (204 irreducible k-points) on 4 vCPUs (AMD EPYC), summing to 2.0 min.", "BoltzTraP2, band interpolation and search for valleys (16 atoms, 36 bands, 88 irreducible k-points): 3 s on 4 vCPUs (AMD EPYC).", "Together these used 5.1 vCPU-hours."]}}